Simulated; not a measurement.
{"film": "amorphous In–Ga oxide (In:Ga = 1:2)", "defect": "one added H", "series": "Added H atoms in amorphous In–Ga oxide (In:Ga = 1:2), from site to site", "method": "Plane-wave PAW DFT in our DFT code, at the one k-point (¼, ¼, ¼) and at the film's own fixed lattice. r²SCAN found the structures, with the middle of a smooth cutoff at 330 eV in the searches and then at 540 eV. HSE06, DD-PBE0 and HISS are single points at those structures, at 510 eV. DD-PBE0 has 1/ε∞ = 0.284 of exact exchange, by the film's calculated ε∞, and HISS is a double range-separated hybrid. An even number of electrons was relaxed without spin, and then tested for a lower magnetic state in r²SCAN, but in the hybrids only at saddles with a narrow gap. \"HSE06, relaxed\" is no single point, but has each structure converged again in HSE06. At each charge DFT relaxed starting structures about the site, and for a full shell that stayed there a learned potential proposed more. The lowest form at the site was taken, which needn't be the lowest in the cell. Where hops were searched, it then settled, step by step, into any lower minimum that it reaches with its electrons kept, either over less than 0.2 eV or, if that minimum is no hop away, by a way no higher than its lowest hop. Values are for the settled form unless they say otherwise. H was searched throughout one sphere, of radius 3.5 Å about an O, so its forms lie at different places. At +1 it's a hydroxyl. At −1 it was searched as H⁻ on metal, and separately as a hydroxyl beside two electrons that metals trap within 4.2 Å of the H, and a level takes the lower of those in each method unless it says otherwise. That second search mostly began by drawing two metals together as the O between them made way. It had no learned potential, hops or settling, so how fast its form arises is unknown, and charge 0 wasn't started from it. A formation energy has the Fermi level at the conduction edge, counts O from ½O₂ and H from ½H₂ at rest, and has Kumagai and Oba's correction for a charge's images. A level (q/q′) is the Fermi level at which those charges tie. Levels are counted from the same method's conduction edge in the perfect cell, with its atoms at rest, so a negative one is in the gap and a positive one in the band. That edge is at Γ, from a 2×2×2 mesh. Electrons that spread over more than a quarter of the atoms are the band's, and give no value. Atoms' shares and charges, lengths and harmonic wavenumbers are r²SCAN's. A free energy adds the ideal gas and three modes for each atom that comes or goes, and no other change in the film's vibrations or edges. To see whether the glass itself had relaxed, each full shell's form was undone, with any missing O put back in the best of up to 25 holes. A form one hop away wasn't, and may include such a gain. It's the end of one of the lowest few hops, and others may end lower. In, Ga and Zn count as bonded to O within 2.65, 2.35 and 2.5 Å, and to H within 2.45, 2.2 and 2.25. A bond to O is broken or made if it passes that by 0.15 Å on both sides. Coordinates are in Å from the O, the vacant site, the H or the middle of two H.", "film's_making": "The film is modelled by 8 cubic, periodic and stoichiometric cells of 180 atoms, with no surface and no hydrogen of their own. A learned potential cooled each from a melt, at 10 K/ps from 1,900 to 700 K, at no pressure. r²SCAN relaxed the cells to zero pressure, though a cube keeps a shear stress of about 1 GPa, and aged them: it put a vacancy (neutral, and +2) or a proton at each O, or a hydride beside each metal atom, relaxed, undid that and relaxed again, and kept any form that was over 0.04 eV lower with no O–O or metal–metal bond. A wider search can still find lower ones. A sputtered or ALD film isn't made so, and its structure may differ.", "known_errors": "At 34 sites r²SCAN's search was repeated with twice the effort and another seed. Of their 60 forms, 49 kept their energy within 0.05 eV. Seven came out lower, by up to 0.4 eV (about 30% of r²SCAN's gap), and four higher, by up to 0.75. Forms in five compositions were relaxed again in cells eight times as large, in r²SCAN at the lower cutoff and with no new search. Some bare vacancies then gave their electrons to the band, and fell by 0.4 to 1.5 eV (30% of r²SCAN's gap or more), so the small cell can hold forms that a film wouldn't. They were all three neutral ones whose filled level lay within 0.3 eV of the conduction edge, three of 13 from there to 0.7, and seven of nine at +1 within 0.6, but none of 13 deeper forms. With electrons kept at the defect, 39 levels moved by 0.05 eV (root mean square; 4% of that gap), and 81 formation energies by 0.06, but 20 others, in which more than five atoms move over 0.5 Å, by 0.18 (15%). At the same structures, 16 r²SCAN levels differed in VASP by 0.04 eV, and 40 formation energies by 0.07 (root mean squares; 3 and 5% of the gap). From each method's conduction edge, 29 levels lay on average 0.57 eV higher in r²SCAN than in the RPA with G₀W₀'s edge, and 0.40 higher in HSE06 (19 and 14% of G₀W₀'s gap). DD-PBE0's and HISS's differed from the RPA's by 2 and 5% of it (root mean squares), though their gaps are 17% wider. Those tests were made before the hydroxyl was searched at −1. With about twice the starts its energy stayed within 0.05 eV at 17 of 24 sites, fell at six, by up to 0.3 eV (about 25% of r²SCAN's gap), and rose at one, by 0.4. A site then also starts from the whole cell's other minima, which lowered about one in eight, by a median of 0.3 eV and up to 1.2. Others may be missed by as much. In cells eight times as large, 20 forms with two electrons trapped beside one H were relaxed again too. Five of the nine whose filled level lay over r²SCAN's conduction edge or within 0.3 eV of it gave them to the band, but none of 11 deeper ones. With their electrons kept, their levels moved by 0.05 eV (root mean square; 3% of r²SCAN's gap). With the hydroxyl, 13 r²SCAN levels differed in VASP by 0.02 eV (2% of the gap), and 11 lay on average 0.57 eV over the RPA's, HSE06's 0.36 over, DD-PBE0's 0.04 under and HISS's 0.06 over (19, 12, 1 and 2% of G₀W₀'s gap). The correction for images puts its whole charge at the H, which by a model of two point charges lowers its level by about 0.02 eV.", "lab_check": "We found no measured thermodynamic level or formation energy of this defect in an amorphous film, so those and their trends with composition are unchecked. r²SCAN and HSE06 make H a shallow donor in crystalline ZnO, In₂O₃ and β-Ga₂O₃, as H or muonium is observed to be, while DD-PBE0 and HISS put its (+1/−1) level 0.3 eV under β-Ga₂O₃'s conduction edge. In dense amorphous InGaZnO₄ each method makes the lowest H⁺ stabler than the lowest H⁻ up to the conduction edge, in all eight cells, and in HSE06 no neutral atom was stable at any of 58 sites, as measured carriers and muons imply. A hydroxyl beside two trapped electrons, which was searched after that check, is stabler than the cell's lowest H⁺ at the edge in one of them in DD-PBE0 and HISS, and in none in r²SCAN or HSE06. With no bar set, H⁻'s filled level there (at the 50 or so sites where it stood out from the valence band) was on average 27% shallower in HSE06 than a measured state that grows with H but may be OH's, and 3 to 6% deeper in HISS and DD-PBE0. Five of hydrogen's harmonic wavenumbers in crystalline ZnO and In₂O₃ were 5.3% from measured ones in r²SCAN (root mean square, with the stretches' anharmonicity taken out), which just misses our bar of 5%. HSE06's gap of amorphous InGaZnO₄ is 21% under measured ones, and DD-PBE0's and HISS's are 8 to 9% over.", "cell": {"atoms": "In24 Ga48 O108", "side_Å": 13.04, "film's_density_g/cm³": 5.82}, "site": "cell 5, site 87, an O that was chosen at random, apart from its cell's others", "cell's_gap_eV": {"r²SCAN": 1.83, "HSE06": 2.89, "DD-PBE0": 3.92, "HISS": 3.87, "HSE06, relaxed": 2.94}, "calculated_static_permittivity_in_the_correction": 12.8, "charges": [{"charge": "+1", "starting_structures": "56, of which 14 went to another place or bonding", "hydrogen_is": "a hydroxyl", "hydrogen": [{"nearest_O_Å": 1.002, "next_O_Å": 1.64, "between_those_O_Å": 2.55, "nearest_O's_metals": "Ga at 1.90 Å (4 O), Ga at 1.95 Å (5 O)", "Bader_charge_e": 0.63}], "from_the_chosen_site_Å": 2.86, "film's_change": {"furthest_move": "Ga by 0.56 Å", "move_over_0.5_Å": "1 Ga and 1 O", "bonds_broken": "1 Ga–O", "bonds_made": "1 Ga–O"}, "atoms_within_3.5_Å_xyz": "H 0.00 0.00 0.00; O -0.54 -0.14 0.83; O 0.34 0.93 -1.31; Ga -0.09 2.24 -0.09; Ga -2.16 -1.00 0.33; Ga 0.11 -1.56 2.00; O -1.76 -1.47 -1.40; O 1.40 2.13 1.08; In -0.89 -0.09 -2.72; O -1.91 2.16 0.28; O 1.32 -2.58 1.10; O 1.97 -1.83 -1.62; O 3.00 0.56 -0.74; O 1.28 -0.39 2.89; O -1.59 -2.27 1.57; Ga 2.06 0.88 -2.36; Ga 1.21 1.47 2.80", "H's_wavenumbers_cm⁻¹": [2981, 1120, 1049], "formation_energy_eV": {"r²SCAN": -0.4, "HSE06": -0.22, "DD-PBE0": 0.2, "HISS": 0.1, "HSE06, relaxed": -0.18}, "of_which_the_images'_correction_in_r²SCAN_eV": 0.11, "to_add_for_a_free_energy_eV": {"for its H, against 0.05 bar of H₂": {"100 °C": 0.44}}}, {"charge": "0", "searched_without": "any start from the hydroxyl beside trapped electrons, which with one electron may be a form too, and the lowest", "starting_structures": "2, of which 2 gave electrons to the conduction band", "no_form": "r²SCAN found none here, and the hybrids weren't tried."}, {"charge": "−1", "searched_as": "H⁻ on metal", "starting_structures": "45, of which 5 went to another place or bonding and 7 gave electrons to the conduction band", "hydrogen_is": "H on metal", "hydrogen": [{"nearest_O_Å": 2.363, "its_metals": "Ga at 1.78 Å (4 O), In at 1.95 Å (4 O)", "Bader_charge_e": -0.49}], "from_the_chosen_site_Å": 2.75, "film's_change": {"furthest_move": "In by 0.32 Å"}, "atoms_within_3.5_Å_xyz": "H 0.00 0.00 0.00; Ga -1.67 0.40 -0.46; In 0.01 -0.25 1.94; O -2.01 -0.48 1.15; O -0.95 0.20 -2.18; O 1.99 -0.59 1.24; O -1.35 2.21 -0.13; In 1.00 0.86 -2.33; O 1.61 2.15 -0.75; O -0.25 1.81 2.42; Ga 0.25 3.14 0.07; O 1.81 -2.37 -1.26; O -1.47 -2.77 -1.07; In 3.16 1.08 0.44", "H's_wavenumbers_cm⁻¹": [1394, 1194, 642], "highest_filled_Kohn–Sham_level_with_over_8%_on_H,_where_near_or_over_the_valence_edge_eV": {"r²SCAN": -1.46, "HSE06": -2.31, "DD-PBE0": -3.3, "HISS": -3.11, "HSE06, relaxed": -2.33}, "formation_energy_eV": {"r²SCAN": 1.16, "HSE06": 1.03, "DD-PBE0": 0.59, "HISS": 0.67, "HSE06, relaxed": 0.99}, "of_which_the_images'_correction_in_r²SCAN_eV": 0.12, "to_add_for_a_free_energy_eV": {"for its H, against 0.05 bar of H₂": {"100 °C": 0.32, "250 °C": 0.44}}}, {"charge": "−1", "searched_as": "a hydroxyl beside two trapped electrons", "starting_structures": "96, of which 28 gave electrons to the conduction band, 18 went to another place or bonding and 3 trapped their charge elsewhere in the film", "hydrogen_is": "a hydroxyl", "hydrogen": [{"nearest_O_Å": 0.973, "next_O_Å": 1.99, "between_those_O_Å": 2.89, "nearest_O's_metals": "Ga at 1.85 Å (4 O), In at 2.25 Å (4 O)", "Bader_charge_e": 0.61}], "trapped_electrons": {"of_the_highest_filled_level": "In with 4 O has 19% (and gains 0.60 e), In with 4 O has 17% (and gains 0.45 e)", "closest_of_those_metals": "In–In at 2.82 Å, against 3.47 in the perfect film"}, "from_the_chosen_site_Å": 3.39, "film's_change": {"furthest_move": "O by 1.46 Å", "move_over_0.5_Å": "1 O and 1 In", "bonds_broken": "1 In–O"}, "atoms_within_3.5_Å_xyz": "H 0.00 0.00 0.00; O -0.37 0.90 0.03; O 1.45 -1.31 -0.40; O -1.73 -1.77 -0.25; Ga 0.03 -2.49 -0.11; Ga -2.06 1.47 0.52; O 1.59 0.44 2.05; In 0.32 2.05 -1.78; O 1.36 0.41 -2.54; O -2.15 0.59 2.13; In -0.23 0.78 3.06; Ga 2.76 -0.35 -1.56; O 0.52 -2.69 1.68; In 2.39 -1.62 1.52; O 1.35 3.15 -0.05", "H's_wavenumbers_cm⁻¹": [3569, 846, 569], "trapped_electrons'_Kohn–Sham_level_eV": {"r²SCAN": -0.41, "HSE06": -0.99, "DD-PBE0": -1.89, "HISS": -1.5, "HSE06, relaxed": -1.06}, "formation_energy_eV": {"r²SCAN": 0.87, "HSE06": 0.68, "DD-PBE0": 0.28, "HISS": 0.51, "HSE06, relaxed": 0.63}, "of_which_the_images'_correction_in_r²SCAN_eV": 0.1, "to_add_for_a_free_energy_eV": {"for its H, against 0.05 bar of H₂": {"100 °C": 0.42}}, "relaxed_at_+1,_in_r²SCAN_at_the_lower_cutoff": {"over_the_form_given_at_+1_eV": 0.53, "film's_furthest_atom_from_its_first_place_Å": 0.62}}], "level_(+1/−1)_from_the_conduction_edge_eV": {"r²SCAN": 0.63, "HSE06": 0.45, "DD-PBE0": 0.04, "HISS": 0.21, "HSE06, relaxed": 0.4}, "that_level_with_each_form_at_−1_eV": {"searched as H⁻ on metal": {"r²SCAN": 0.78, "HSE06": 0.63, "DD-PBE0": 0.19, "HISS": 0.29, "HSE06, relaxed": 0.58}, "searched as a hydroxyl beside two trapped electrons": {"r²SCAN": 0.63, "HSE06": 0.45, "DD-PBE0": 0.04, "HISS": 0.21, "HSE06, relaxed": 0.4}}, "stable_charge_at_the_conduction_edge,_before_any_hop": {"r²SCAN": "+1", "HSE06": "+1", "DD-PBE0": "+1", "HISS": "+1", "HSE06, relaxed": "+1"}, "those_methods_agree_on_it": true, "note_on_the_runs": "A run of rough relaxations has up to four, with the time of all and the steps of the longest.", "run_times": ["rough r²SCAN relaxations of a search, in our DFT code, 58 runs (180 to 181 atoms): 73 to 1,733 s each on 4 vCPUs (AMD EPYC, Intel Xeon).", "relaxations with a learned potential, and not DFT, 2 runs (181 atoms): 9 s each on one shared H100.", "r²SCAN relaxation and single point, in our DFT code, 4 runs (180 to 181 atoms): 277 to 696 s each on 8 vCPUs (Intel Xeon).", "single points in HSE06, DD-PBE0, HISS, with the search for lower states, in our DFT code, 4 runs (180 to 181 atoms): 49 to 52 s each on one H100.", "HSE06 relaxation and single point, in our DFT code, 4 runs (180 to 181 atoms): 27 to 37 s each on one H100.", "r²SCAN force constants by finite differences, in our DFT code, 3 runs (181 atoms): 361 to 798 s each on 8 vCPUs (Intel Xeon).", "the molecule H₂ in each method, in our DFT code (2 atoms): 43 s on one H200.", "single points in r²SCAN, HSE06, DD-PBE0, HISS, with the search for lower states, in our DFT code (180 atoms): 138 s on one H100.", "single points in HSE06, with the search for lower states, in our DFT code (180 atoms): 41 s on one H100."]}